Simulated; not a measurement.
{"formula": "Ge(SeO3)2", "space_group": "P2_1/c", "property": "point defect", "of": {"defect": "Al on Ge's site"}, "method": {"name": "r²SCAN supercell at one k-point, searched from several starting structures in PBEsol, relaxed in VASP, given its energies by single points in our DFT code, corrected for its size, and set against HSE06's band edges", "program": "VASP 6.6.1 for the supercells' structures, with our DFT code for their energies, our DFT code for the band edges and the permittivity, and pydefect 0.10.1 for the correction", "known_error": "Twenty-four acceptors' levels were 0.26 eV from measured ones on average, and mostly too deep, and localised holes were up to 0.8 eV too deep; formation energies were 0.5 eV off for Schottky and Frenkel pairs, nearly all in halides, and a like calculation of neutral oxygen vacancies was 0.8 eV off. All those tests but the oxygen vacancies' had VASP's energies for the supercells, and not our DFT code's. The cells weren't relaxed again in our DFT code, which would usually change the energies only slightly. A capture's relaxation and emission peak are more sensitive to that."}, "notes": ["Charges from +3 to −1 were calculated, in a supercell of 72 atoms whose images lie 10.1 Å apart. There, at one mean-value k-point, away from Γ, VASP relaxed 17 defect structures with PBEsol, and then, with r²SCAN, the best at each charge that the defect held. A relaxation stops, often at its first step in the second functional, once it is predicted to gain under 4 meV more in the first or 8 meV in the second, and that gain is counted. One that runs out of steps may have up to 50 meV left. The size correction (after Kumagai and Oba) uses a static permittivity of 6.4 to 8.9 by axis.", "The remaining notes are on the crystal's structure and ground state.", "The gap in r²SCAN is typically 20 to 30% too narrow, by our tests."], "caution": "Some of these results are doubtful; see the notes after them.", "values": {"host_band_gap_eV": 5.83, "stable_charges": null, "transition_levels": [{"charges": "+2/+1", "above_valence_band_eV": null, "below_conduction_band_eV": null}, {"charges": "+1/0", "above_valence_band_eV": null, "below_conduction_band_eV": null}, {"charges": "0/-1", "above_valence_band_eV": 1.45, "below_conduction_band_eV": 4.38, "kind": "hole localised at the defect"}], "formation_energy_with_fermi_level_at_valence_band_top_eV": {"+2": null, "+1": null, "0": 1.29, "-1": 2.73}, "formation_energy_with_fermi_level_in_mid_gap_eV": -0.18, "growth_for_these_energies": {"favours_the_defect": "most", "chemical_potentials_from_elements_at_0_K_eV": {"Al": -6.89, "Ge": -3.51}, "in_equilibrium_with": ["O₂ gas at 1000 K and 1 bar", "elemental Se", "solid Al₂(SeO₃)₃ (structure by analogy)"]}, "unpaired_electrons": {"+2": 1, "0": 1, "-1": 0}, "capture_of_a_carrier": {"charge_before": 0, "captures": "electron", "zero_phonon_line_eV": 4.38, "relaxation_energy_eV": 1.0, "mean_phonon_energy_meV": 72, "huang_rhys_factor": 13.9, "classical_barrier_to_nonradiative_capture_eV": 2.88, "emission_peak_if_radiative_eV": 3.39, "emission_width_at_300_K_eV": 0.67}}, "structure": {"cell": {"a": 5.067, "b": 6.879, "c": 8.83, "beta": 124.1}, "sites": [["Ge", "2a", 0, 0, 0], ["Se", "4e", 0.3106, 0.1727, 0.7964], ["O", "4e", 0.1951, 0.0891, 0.242], ["O", "4e", 0.2882, 0.7128, 0.5872], ["O", "4e", 0.2839, 0.1604, 0.9828]], "relaxed_in": "r²SCAN", "starting_structure": "a calculated one from the Materials Project"}, "ground_state": {"method": "r²SCAN", "program": "our DFT code", "energy_above_hull_meV_per_atom": 0, "magnetic_order": "none"}, "notes_on_the_results": {"notes": ["Aligned by the mean electrostatic potential, HSE06's valence-band top lies 0.70 eV below r²SCAN's, and its conduction-band bottom 0.43 eV above r²SCAN's, whose gap is 4.70 eV with the supercell's settings. Unless it is said below, a deep level stays put while those edges move, so its depth changes by that edge's shift.", "The formation energies and levels are from single points in our DFT code with r²SCAN, at the same k-point, on the structures that VASP relaxed: the perfect cell's and the defect's at charges of +3, +2, +1, 0 and −1, and also as the trapped hole distorts it. The elements' energies are our DFT code's too, as the chemical potentials are. The structures, the spins, the orbitals that decide which states count and the relaxation that follows a capture are VASP's. So are r²SCAN's own gap and band edges above, and the energy by which the perfect crystal traps a carrier, which therefore compares only roughly with the energies here.", "The level (+1/0) isn't given: a further electron may well be held like the one before it, but this method can't show how deeply. At the level (0/−1) the hole is localised on a single O (one with 1 Al and 1 Se neighbours). Its energy is taken from the orbital that it empties, in the distorted cell with that orbital filled, since r²SCAN would spread it out, and moves with the valence-band top from r²SCAN to HSE06.", "At a charge of −1, it has 6 O at 1.87 to 1.90 Å, where Ge had 6 O at 1.89 Å. At a charge of +2, with one unpaired electron and 90% of the atoms' spin on two O, it has 6 O at 1.80 to 2.03 Å, where Ge had 6 O at 1.89 Å, and lies 0.3 Å off the site, and 2 Se atoms have moved 0.7 to 0.9 Å away from the defect's site, and two O have formed a bond of 1.36 Å. At a charge of 0 the defect has the localised hole. 68% of its orbital is on one O, with 15% in all on two more O nearby. The first O's bond to Se, of 1.68 Å, lengthens by 0.11 Å, and its bond to Al, of 1.90 Å, lengthens by 0.10 Å.", "At a charge of 0 the defect can capture an electron from the conduction-band bottom, which frees 4.38 eV. The atoms then move, by 2.2 amu^½ Å in mass-weighted distance, and give 1.00 eV to phonons, so the emission peaks at 3.39 eV. Of that relaxation, 0.30 eV is the correction for the cell's size, mostly for the ions' polarisation beyond it. The motion and its forces are only those within the cell. By the forces that set off that motion, the phonons' mean energy is 72 meV, and so the Huang–Rhys factor is 14. That makes the band 0.63 eV wide at half its height in the cold, and 0.67 eV at 300 K. The two states' parabolas cross 2.9 eV up, which is the classical barrier to capture without light. Any error in HSE06's gap passes into these energies. Stiff modes rule the phonons' mean energy, so the Huang–Rhys factor is a lower bound. The electron is taken from its band's edge, though by this method it first traps itself in this crystal, by 0.71 eV, which would lower the zero-phonon line by as much. In our tests in GaN, this method's emission peaks were 0.15 to 0.9 eV too low.", "A state at a charge of +1 isn't counted, since this method can't put a further, loosely held hole on the same footing as the trapped first one.", "There is only a bound on the energy at a charge of +1, so the levels on either side aren't settled. By this method a hole also traps itself in the perfect crystal, by 0.59 eV, so no more than the rest of its depth binds it to the defect.", "These numbers aren't settled, and are only for information. The charges that came out stable are +2, 0 and −1.", "O₂ is taken as no richer than at 1000 K and 1 bar, and all else is at 0 K. With the Fermi level less than 3.09 eV below the conduction-band bottom its energy is below zero, so it would form until it had pushed the Fermi level back.", "Only the nearest neighbours are listed, so longer bonds may be left out. HSE06 often makes so wide a gap too narrow, by a few tenths of an eV or, in the widest, by over 2 eV, so levels may lie further from one edge or both than is given, and one just inside the true gap may be missed. The edges' error also passes into the formation energies of charged states, and of those with a shallow or localised carrier.", "At one or more charges, the potentials at the distant atoms, on which the correction for the supercell's size is aligned, disagree among themselves. So that correction is unusually uncertain there, and the values that it's likeliest to spoil aren't given."]}, "run_times": {"this_property": ["Our DFT code, r²SCAN single point, 8 runs: from 8 s (18 atoms, 40 k-points) to 1.8 min (72 atoms, 1 k-point, spin-polarised) on 4 vCPUs, summing to 8.2 min.", "Our DFT code, HSE06 single point with band energies (18 atoms, 24 k-points, bands at 5 k-points): 74 s on 16 vCPUs (AMD EPYC).", "Our DFT code, r²SCAN single point with band energies, 2 runs (18 atoms, 72 k-points): 12 s (bands at 4 k-points) and 35 s (bands at 14 k-points) on 4 vCPUs.", "Our DFT code, r²SCAN DFPT Γ-point phonons, permittivity and Born charges with their ground state (18 atoms, 40 k-points, further k-points of its own for the field's response): 30 s on 16 vCPUs (AMD EPYC).", "pydefect, finite-size charge corrections, 28 runs: 2 to 4 s each on 4 vCPUs, summing to 84 s.", "Its runs, timed or not, include those on the perfect crystal, and any on an element, but not those behind its hull of competing phases."]}}